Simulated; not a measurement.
{"formula": "Zr2CuGa3", "space_group": "P6_3/mmc", "property": "Bader charges", "method": {"name": "r²SCAN, with Bader's analysis of the density", "program": "our DFT code", "known_error": "In our tests on over 100 crystals, our DFT code's and VASP's mean charges of an element differed by 0.01 e in the median, and by about 0.3 e at most, in perchlorates, where our DFT code's match a calculation with all the electrons."}, "notes": ["A Bader charge is not an oxidation state: in a salt it's usually smaller, and in an alloy it also counts how the atoms share the space.", "Our own script averages the atoms' charges, and gives any maximum of the density on a bond between two like atoms of a non-metal or metalloid to those atoms.", "Electrons between the atoms, as in an electride, count as an atom's unless the density has a maximum there."], "caution": "The crystal's structure or ground state is in some doubt; see the notes after the results.", "values": {"mean_charges_e": {"Zr": 1.13, "Cu": -0.53, "Ga": -0.58}, "mean_basin_volumes_Å3": {"Zr": 16.2, "Cu": 15.0, "Ga": 17.1}}, "structure": {"cell": {"a": 5.272, "c": 8.198}, "sites": [["Zr", "4f", "1/3", "2/3", 0.0684], ["Cu", "2a", 0, 0, 0], ["Ga", "6h", 0.8303, 0.6606, 0.25]], "relaxed_in": "r²SCAN", "starting_structure": "a calculated one from the Alexandria database"}, "ground_state": {"method": "r²SCAN", "program": "our DFT code", "energy_above_hull_meV_per_atom": 52, "magnetic_order": "ferromagnetic", "kind_of_order_is_decided_in_this_method": false}, "notes_on_the_results": {"notes": ["The remaining notes are on the crystal's structure and ground state.", "The crystal lies 52 meV per atom above another structure of this formula, one from the Materials Project in space group Cm.", "The magnetic order is undecided, since the lowest states are too close to rank with confidence. DFT often gives a metal weak moments that the real one lacks, so this one's may not be real."]}, "run_times": {"this_property": ["Our DFT code, r²SCAN single point with Bader charges, 2 runs (12 atoms, 600 k-points, spin-polarised): 38 s to 2.0 min each on 16 vCPUs (Intel Xeon)."]}}